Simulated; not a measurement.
{"formula": "Mn4Au2CN", "space_group": "P-3m1", "property": "Mössbauer parameters", "of": {"nucleus": "197Au"}, "method": {"name": "r²SCAN", "program": "dft", "known_error": "Those of linear gold(I) were 11 to 38% too small, and those of square-planar gold(III) up to 1.9 mm/s off, most of all where the measured one is near zero. These runs use the DFT code's usual PAW data, as the ground state did."}, "notes": ["The hyperfine field rests on the calculated magnetic order, leaves out its orbital and dipolar parts, which can be as large, and isn't given as a value. It has hardly been tested at this nucleus, and may be several times off.", "Spin–orbit coupling is left out, which can move the gradients at and beside Au. In our tests it moved some heavy elements' by next to nothing, and Bi's in Bi₂Se₃ by over half.", "The gradients are those of the magnetic state, whose order, uneven filling of the orbitals or slight distortion can give a site a gradient or an asymmetry that the structure's symmetry forbids.", "The remaining notes are on the crystal's structure and ground state.", "r²SCAN can give a metal moments that are too large, or that the real one lacks, and can choose the wrong order.", "r²SCAN's large moments on Mn made several metals' volumes over 5% too large in our tests."], "caution": "The crystal's structure or ground state is in some doubt; see the notes after the results.", "structure": {"cell": {"a": 2.98, "c": 13.294}, "sites": [["Mn", "2d", "1/3", "2/3", 0.083], ["Mn", "2d", "1/3", "2/3", 0.4141], ["Au", "2d", "1/3", "2/3", 0.7508], ["C", "1a", 0, 0, 0], ["N", "1b", 0, 0, 0.5]], "relaxed_in": "r²SCAN", "starting_structure": "a calculated one from the Open Quantum Materials Database"}, "values": {"sites": {"Au": {"isomer_shift_mm_per_s": null, "quadrupole_splitting_mm_per_s": -0.96, "Vzz_1e21_V_per_m2": -8.25, "asymmetry": 0.79, "Vzz_axis": "along c", "contact_hyperfine_field_T": null}}}, "ground_state": {"method": "r²SCAN", "program": "dft", "energy_above_hull_meV_per_atom": 122, "magnetic_order": "antiferromagnetic"}, "notes_on_the_results": {"notes": ["The parameters are for atoms at rest. Velocities are for the γ ray of 77.3 keV. The splitting has the sign of eQVzz, for the ground level's tabulated quadrupole moment Q of +547 mb (Stone, IAEA, INDC(NDS)-0833, 2021).", "At Au the isomer shift comes out as +2.06 mm/s.", "At Au the calculation gives a contact hyperfine field of size 148.6 T.", "By Löwdin's projections in the DFT code, Au's d orbitals hold 9.70 electrons, and dxy + dx²−y² − (dxz + dyz)/2 − dz² is +0.04, with z along the axis of Vzz. These counts move charge from anions to cations, so they compare only between sites with like neighbours, and to about 0.03 electron. A positive imbalance makes Vzz more positive, but uneven p orbitals, which aren't counted, often outweigh it.", "The isomer shift is against a source in Pt, from the density at the nucleus by a straight line that is fitted to the measured shifts of 12 sites. It misses those by nearly a fifth of their range, so the shift isn't given as a value.", "The remaining notes are on the crystal's structure and ground state.", "In its magnetic order, a distortion strains the crystal by up to 0.5% and shifts atoms by up to 0.06 Å, which is averaged out in the structure that is given."]}, "run_times": {"this_property": ["r²SCAN single point with electric field gradients (16 atoms, 952 k-points, spin-polarised): 2.0 min on 16 vCPUs (Intel Xeon).", "r²SCAN single point with electric field gradients on a coarser k-mesh as a check (16 atoms, 432 k-points, spin-polarised): 67 s on 16 vCPUs (Intel Xeon).", "r²SCAN single point (16 atoms, 576 k-points, spin-polarised): 47 s on 16 vCPUs (AMD EPYC).", "Together these used 62 vCPU-minutes."]}}